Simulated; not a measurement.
{"formula": "NaGe3SbTe5", "space_group": "R3m", "property": "electric field gradients and quadrupole couplings", "method": {"name": "r²SCAN+rVV10", "program": "dft", "known_error": "In our tests on 74 crystals, 83 quadrupole couplings of various elements lay typically 10% from the measured ones, and within 25% four times in five, though small ones can be far off."}, "notes": ["The gradients are for atoms at rest. Vzz is the tensor's principal value of largest size. A coupling is the size of eQVzz/h, for the isotope's tabulated quadrupole moment Q (Stone, IAEA, INDC(NDS)-0833, 2021). A site's number counts its element's sites in the structure's order.", "Spin–orbit coupling is left out, which can move the gradients at and beside Sb and Te. In our tests it moved some heavy elements' by next to nothing, and Bi's in Bi₂Se₃ by over half.", "The remaining notes are on the crystal's structure and ground state.", "Without spin–orbit coupling, a narrow gap in r²SCAN+rVV10 of a compound of Sb, Te, Hg or Tl can be too wide as well as too narrow.", "With spin–orbit coupling a gap in r²SCAN+rVV10 is usually too narrow, so it needn't be nearer the real one than the gap without."], "values": {"sites": {"Na": {"Vzz_1e21_V_per_m2": -0.21, "asymmetry": 0.0, "isotope": "23Na", "quadrupole_coupling_size_MHz": 0.538, "highest_NQR_line_MHz": 0.269}, "Ge1": {"Vzz_1e21_V_per_m2": -0.53, "asymmetry": 0.0, "isotope": "73Ge", "quadrupole_coupling_size_MHz": 2.5, "highest_NQR_line_MHz": 0.416}, "Ge2": {"Vzz_1e21_V_per_m2": -0.94, "asymmetry": 0.0, "isotope": "73Ge", "quadrupole_coupling_size_MHz": 4.45, "highest_NQR_line_MHz": 0.741}, "Ge3": {"Vzz_1e21_V_per_m2": -1.02, "asymmetry": 0.0, "isotope": "73Ge", "quadrupole_coupling_size_MHz": 4.84, "highest_NQR_line_MHz": 0.807}, "Sb": {"Vzz_1e21_V_per_m2": 3.26, "asymmetry": 0.0, "Vzz_axis": "along c", "isotope": "121Sb", "quadrupole_coupling_size_MHz": 42.9, "highest_NQR_line_MHz": 12.9}, "Te1": {"Vzz_1e21_V_per_m2": -5.4, "asymmetry": 0.0}, "Te2": {"Vzz_1e21_V_per_m2": 5.15, "asymmetry": 0.0}, "Te3": {"Vzz_1e21_V_per_m2": -4.55, "asymmetry": 0.0}, "Te4": {"Vzz_1e21_V_per_m2": -9.39, "asymmetry": 0.0}, "Te5": {"Vzz_1e21_V_per_m2": 5.64, "asymmetry": 0.0}}}, "structure": {"cell": {"a": 4.247, "c": 54.648}, "sites": [["Na", "3a", 0, 0, 0], ["Ge", "3a", 0, 0, 0.1933], ["Ge", "3a", 0, 0, 0.3989], ["Ge", "3a", 0, 0, 0.796], ["Sb", "3a", 0, 0, 0.596], ["Te", "3a", 0, 0, 0.1024], ["Te", "3a", 0, 0, 0.2965], ["Te", "3a", 0, 0, 0.4994], ["Te", "3a", 0, 0, 0.7054], ["Te", "3a", 0, 0, 0.8962]], "relaxed_in": "r²SCAN+rVV10", "starting_structure": "a calculated one, made by putting other elements into a structure from the Materials Project or the Crystallography Open Database and relaxing it with the learned potential PET-OMat"}, "ground_state": {"method": "r²SCAN+rVV10", "program": "dft", "energy_above_hull_meV_per_atom": 30, "magnetic_order": "none"}, "notes_on_the_results": {"notes": ["By Löwdin's projections, Sb's p orbital along the axis of Vzz holds 0.88 electrons, and the two across it 0.91 each on average. These counts move charge from anions to cations, so they compare only between sites with like neighbours, and to about 0.03 electron. In our tests an imbalance of under 0.2 electron followed the gradient poorly."]}, "run_times": {"this_property": ["r²SCAN+rVV10 single point with electric field gradients (10 atoms, 169 k-points): 39 s on 4 vCPUs (Intel Xeon).", "r²SCAN+rVV10 single point (10 atoms, 169 k-points): 62 s on 4 vCPUs (Intel Xeon).", "Together these used 6.7 vCPU-minutes."]}}